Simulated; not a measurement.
{"formula": "FeB", "space_group": "Pnma", "property": "the elastic constants, and the bulk, shear and Young's moduli", "method": {"name": "small strains, starting from the crystal as relaxed in vdW-DF3-opt2", "program": "VASP 6.6.1", "run_in": "vdW-DF3-opt2", "as_run": ["VASP strained the relaxed crystal, in vdW-DF3-opt2."], "in_general": "The cell is strained slightly along each independent direction, its atoms are relaxed, and the elastic constants are read from the stresses, in the ground state's own method and magnetic order. The moduli are Hill's means for a dense polycrystal at 0 K. They say how a perfect crystal gives at first, and nothing of when it yields or breaks. Our DFT code, VASP or ABINIT gives the forces and stresses, and our own scripts fit the constants to them. Outside our DFT code they also relax the atoms, and they correct VASP's stress for its cutoff."}, "notes": ["VASP strained the relaxed crystal, in vdW-DF3-opt2."], "structure": {"cell": {"a": 5.378, "b": 2.936, "c": 3.972}, "sites": [["Fe", "4c", 0.1778, 0.25, 0.1202], ["B", "4c", 0.0349, 0.25, 0.6199]], "relaxed_in": "vdW-DF3-opt2", "starting_structure": "a measured one from the Crystallography Open Database"}, "values": {"bulk_modulus_in_GPa": 300, "shear_modulus_in_GPa": 139, "Young's_modulus_in_GPa": 362}, "notes_on_the_results": {"notes": ["Elastic constants in GPa (atoms relaxed under strains of about 2%, x along a and y in the plane of a and b): C₁₁ = 384, C₁₂ = 262, C₁₃ = 198, C₂₂ = 442, C₂₃ = 222, C₃₃ = 525, C₄₄ = 206, C₅₅ = 117, C₆₆ = 199.", "A polycrystal, by Hill's mean: bulk modulus 300 GPa, shear modulus 139 GPa, Young's modulus 362 GPa, Poisson's ratio 0.30."]}, "run_times": {"this_calculation": ["The learned potential PET-OMat, finite-difference Hessian to precondition DFT's relaxation, 7 runs (8 atoms): 9 to 10 s each on 4 vCPUs (AMD EPYC), summing to 66 s.", "VASP, vdW-DF3-opt2 relaxation in a fixed cell for the elastic constants, 7 runs (8 atoms, 5,083 k-points, spin-polarised): from 21 min (2 steps) to 2.9 h (3 steps) on 16 vCPUs, summing to 13 h.", "Together these used 214 vCPU-hours."]}}